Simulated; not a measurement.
{"material": "amorphous Ti₅₂La₄₈ oxide", "nominal_atomic_percent": {"La": 17.39, "O": 63.77, "Ti": 18.84}, "how_its_cells_were_made": "The learned potential PET-MAD-S 1.6 cooled 6 melts of about 101 atoms (starting temperature 3500 to 4200 K) at 77 to 93 K/ps, with its pressure corrected to DFT's, to 45% of their starting temperature, and then to 300 K in a few ps. VASP, in r²SCAN+rVV10 without spin, then relaxed each glass's atoms and volume at 0 K. Springs kept the hot anions from pairing. So fast a quench leaves more disorder than a real glass has, and the composition may really crystallise or unmix.", "cell": "Number 3 of 6. One cell's values scatter about the glass's.", "atoms_in_the_cell": {"La": 16, "O": 62, "Ti": 19}, "structure": {"method": "A learned potential's quench, last relaxed in r²SCAN+rVV10 by our DFT code.", "cubic_cell_side_angstrom": 10.979, "positions_angstrom": {"La": [[4.12, 0.82, 10.78], [9.6, 8.78, 5.01], [10.91, 5.56, 8.14], [4.39, 3.64, 4.85], [4.22, 8.56, 1.6], [8.17, 3.4, 5.74], [10.41, 4.37, 0.62], [5.18, 8.73, 5.22], [1.1, 0.6, 5.81], [6.57, 3.2, 1.91], [6.24, 3.24, 8.97], [0.66, 10.66, 1.53], [3.98, 6.2, 7.56], [6.0, 9.15, 9.12], [10.14, 8.97, 8.93], [7.64, 9.64, 1.95]], "O": [[6.8, 4.42, 4.11], [5.98, 2.1, 0.05], [8.03, 10.22, 8.63], [4.93, 6.13, 4.99], [1.62, 0.72, 10.74], [4.17, 10.02, 7.43], [0.43, 2.26, 2.03], [3.35, 1.7, 6.44], [2.17, 4.86, 8.66], [9.82, 9.17, 0.32], [7.85, 10.19, 4.17], [0.92, 2.39, 7.4], [0.12, 6.83, 10.41], [6.11, 7.86, 2.97], [6.74, 4.74, 10.77], [4.29, 4.58, 10.06], [10.24, 0.63, 9.24], [9.75, 10.94, 6.51], [9.37, 8.22, 2.73], [3.24, 2.73, 0.97], [0.7, 9.81, 3.88], [10.17, 4.73, 6.04], [7.97, 7.5, 9.07], [8.79, 6.37, 0.91], [0.73, 6.91, 1.92], [10.53, 2.35, 4.69], [4.42, 3.95, 7.28], [9.48, 7.45, 7.07], [2.08, 4.29, 5.93], [2.96, 7.7, 3.45], [0.84, 7.04, 4.67], [8.89, 3.22, 1.86], [2.94, 4.71, 3.19], [5.94, 7.6, 7.31], [5.44, 10.44, 3.41], [5.22, 1.84, 3.42], [9.46, 0.38, 2.17], [5.63, 9.95, 0.35], [1.24, 7.75, 8.45], [2.57, 2.02, 3.73], [9.14, 5.0, 9.6], [3.37, 6.69, 0.4], [3.51, 8.12, 9.1], [7.95, 1.84, 3.88], [1.87, 8.94, 0.25], [6.04, 2.02, 5.89], [1.7, 4.6, 0.85], [3.17, 10.8, 1.91], [6.02, 7.2, 10.8], [6.23, 10.61, 6.08], [3.17, 10.33, 4.75], [8.17, 2.3, 7.81], [0.63, 3.18, 9.96], [0.48, 4.6, 3.38], [5.46, 5.39, 2.09], [7.3, 5.11, 7.37], [5.47, 0.97, 8.62], [2.95, 2.35, 9.18], [3.1, 7.97, 6.25], [0.98, 9.25, 6.35], [1.66, 10.76, 8.23], [7.51, 7.08, 5.19]], "Ti": [[7.64, 6.82, 7.08], [2.65, 3.15, 7.48], [2.52, 3.87, 10.35], [7.89, 6.13, 10.31], [2.1, 3.26, 2.29], [9.68, 1.97, 2.91], [10.16, 7.6, 1.2], [8.91, 0.65, 7.95], [0.46, 3.95, 5.06], [0.96, 1.41, 9.25], [1.73, 6.23, 3.24], [5.08, 5.74, 0.34], [2.46, 9.13, 7.73], [4.92, 0.72, 6.97], [3.78, 0.51, 3.44], [2.0, 7.47, 10.32], [6.62, 0.63, 4.48], [1.86, 8.62, 4.78], [6.3, 6.19, 3.87]]}}, "density": {"method": "The volume that VASP's r²SCAN+rVV10 gave after the learned potential's quench.", "known_error": "It was 4% from the measured density (root mean square) in 45 oxide glasses and dense films.", "g_per_cm3": 5.17}, "thermal_conductivity": {"method": "Calculated by the harmonic theory of Allen and Feldman, in r²SCAN+rVV10 without spin, by our plane-wave PAW DFT code. That relaxed the cell's atoms again at its volume, to 0.003 eV/Å, and found its force constants by perturbation theory, at 500 eV and Γ. They were interpolated to 4×4×4 wavevectors, with the long-ranged forces of the Born charges. A mode's diffusivity sums its couplings to the others by the heat flux, and we gave that sum's delta function a Gaussian's standard deviation of 1.1 meV, which is four spacings of the lower half of the modes. The modes have Bose–Einstein statistics, and the structure is frozen at every temperature. Anharmonicity, the long free paths of sound waves, any electrons' heat and a film's interfaces are left out.", "known_error": "It usually reads low, and it failed its check on films. For about 55 bulk oxide glasses at room temperature, it gave a median 0.8 of the measured value, and 0.65 to 1.1 for eight in ten. About a quarter of those were measured as diffusivities, which we multiplied by our own heat capacities. For 19 oxide and nitride films the median was 0.8 too, but that range was 0.5 to 1.6, and it predicted the changes between one laboratory's films no better than assuming none. In–Zn and In–Ga–Zn oxides read 0.45 to 0.75, and no oxide of Hf or Zr could be checked. Other temperatures are nearly unchecked, and the cold values can be much lower still, as Si₃N₄'s was at 100 K.", "at_300_k_w_per_m_k": 0.834, "along_x_y_and_z_at_300_k_w_per_m_k": [0.825, 0.812, 0.865], "by_temperature_w_per_m_k": {"100 K": 0.407, "150 K": 0.57, "200 K": 0.689, "250 K": 0.774, "300 K": 0.834, "400 K": 0.908, "500 K": 0.949, "600 K": 0.974}}, "dielectric_response": {"method": "Perturbation theory in r²SCAN+rVV10 by our DFT code, on a shifted 2×2×2 mesh, with the ions' part from the harmonic modes at Γ. One soft mode can dominate that part in a cell.", "known_error": "These weren't themselves checked against measurements. In 356 oxide cells both constants were a median 2% above those of a method in VASP, whose static constant erred by about 25% against measured oxides. That one was 1.6 to 1.8 times too high for five of nine films with much La or Zr, and only 0.4 to 0.6 of the four highest measured constants, those of Nb₂O₅, SrTa₂O₆, LaLuO₃ and a bismuth borate.", "electronic_dielectric_constant": 4.69, "static_dielectric_constant": 25.6, "mean_born_charges_e": {"La": 4.34, "O": -2.55, "Ti": 4.67}}, "run_times": ["r²SCAN+rVV10 relaxation, perturbation theory with a field and Allen–Feldman sums in our DFT code (97 atoms): 573 s on 16 vCPUs (AMD EPYC)."]}